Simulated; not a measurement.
{"step": "Al(CH3)2Cl* → Al(CH3)Cl* + CH3*", "covered_by": "PF3*, 3 in the cell, or 3.0 a nm²", "face": "RhAl(110)", "about": "Part of a network of reactions for the thermal atomic layer deposition of RhAl on itself. The slab was cut from the crystal at rev-vdW-DF2's lattice (a = 2.990 Å), and is 6.4 Å thick, with its lowest 50% of atoms held and Al and Rh outermost. In rev-vdW-DF2 it had the lowest surface energy of 8 endings of 5 low-index faces that aren't polar, each in its smallest cell, at chemical potentials midway between those of the film's equilibria with its two neighbouring solids. In rev-vdW-DF2's tests of this slab with Cl, CO and an adatom, a finer k-mesh than the energies' moved an energy of adsorption by up to 0.04 eV (2.3%), a wider cell (where the site was the same) by 0.009 eV (0.5%), and more held layers by 0.06 eV (3.7%), where the percentages are of those energies' mean size.", "method": "Plane-wave PAW DFT in our DFT code. rev-vdW-DF2 made the structures and vibrations, from starts that learned potentials proposed, and r²SCAN+rVV10, optB88-vdW and RPBE are single points on those structures. optB88-vdW is close kin to rev-vdW-DF2, so their agreement shows little. RPBE has no dispersion, so it binds large fragments too weakly, to the slab and to each other. A star marks what is adsorbed. Energies are electronic, with no zero-point energy unless they say so. PET-MAD ran with D3 dispersion. The slab is Al32Rh32, with its lowest 32 atoms held, in a cell of 1.01 nm² by 25 Å, with a dipole correction. Its k-mesh is 2×2 shifted for structures and 3×3 for energies, which are extrapolated from a Gaussian smearing of 0.2 eV. Each energy had a search for lower electronic states. rev-vdW-DF2's also tested for a magnet, and the other methods have spin only where it found one. In a bond or a structure the slab's atoms are marked (s) and the layer's (l), and z is from the slab's highest atom under the layer alone. Atoms count as bonded within 1.22 times the sum of their covalent radii plus 0.1 Å, and hollows of different stacking aren't told apart. Wavenumbers are with the slab held still, so by the reduced mass the stretch of a bond to one of its atoms is too low, by up to about half where that atom is much the lighter. The layer is held still too, so the stretch of a heavy atom's bond to one of its light atoms can be several times too low. The layer's copies are spectators, and whatever the equation names is added to them. Every structure has that same count, which stay whole on the slab but are arranged anew, and its energy is taken against the layer alone, as its own search arranged it, which needn't be the lowest way. What is added can squeeze the spectators into the rest of a small cell, which can cost more than on a wide face at this coverage. Only a metal atom that is added, bare or in a complex, may bond to spectators, and not if one of its ligands is their like. Any other bond to one counts as another species, and so as another step. Whether such a layer would form, or last at a process's temperature, isn't tested here. Each reactant and product is at its lowest found, in a cell of its own with the whole layer. But Al(CH3)2Cl* was sought by landing the free molecule, so a lower form may lie behind a barrier. A path may pass through such a form, and the values still count from the given one.", "the_layer_alone_in_rev-vdW-DF2": {"copies_by_their_bonds": {"P to 1 Rh": 3}}, "search": "The learned potential PET-MAD began 18 scans and 40 guesses with the bonds half made, tried tops in 64 further arrangements of the spectators, and refined the lowest. DFT tried 3 of its lowest paths, and a lower one may exist. Moves between sites, of the spectators too, are taken to be faster than the step.", "known_errors": ["Against 15 barriers of small molecules on Ru, Rh, Ir and NiAl, derived from measurements (three are those of functionals that match molecular beams, one of them RPBE), the mean absolute error was 0.41 eV (46% of the mean size) in rev-vdW-DF2, 0.50 (55%) in r²SCAN+rVV10, 0.35 (39%) in optB88-vdW and 0.16 (18%) in RPBE. On average rev-vdW-DF2 put the 7 from the gas 0.56 eV (77%) too low, the 5 splittings on the surface 0.29 eV (31%) too low and the 3 recombinations 0.28 eV (22%) too high. In rev-vdW-DF2, 29 differences between them of over 0.2 eV (0.87 on average) were 58% off, and 86% had the right sign. So rev-vdW-DF2 missed our pass mark (0.2 eV and 25%, with differences under 50% off and 85% right in sign). RPBE met it. Trends between faces are barely tested. No measured case had a halogen, a precursor or a large ligand, or was on Mo or a silicide.", "In all 26 whole reactions that were checked against tabulated enthalpies (of metal halides, carbonyls and RuO₄), all four methods put the way from the gaseous precursor to the film too far uphill, by a mean 1.6 to 1.9 eV a molecule (47% to 57% of the mean size). Their spread doesn't show this error, and how it's shared among the steps is unknown.", "That check is of clean faces. Among spectators only two values were checked, water's binding among O on Ru and CO's barrier to burning among O on Rh (with 0.44 of a layer, against the measured 0.5), and the mean absolute error was 0.18 eV (20% of the mean size) in rev-vdW-DF2, 0.33 (37%) in r²SCAN+rVV10, 0.18 (21%) in optB88-vdW and 0.27 (30%) in RPBE. These are too few for a pass.", "A lower arrangement may exist. A fragment that is no step's reactant has seldom had such a start.", "Of 161 random states and tops on covered faces, a search twice as long from another seed found one lower by over 0.1 eV for 29 (18%), by 1.12 eV at most, and only a higher one for 25. It found one for 1 of the 2 that had none.", "In 14 random cases with no spin in the narrower cells, VASP's r²SCAN+rVV10 gave the saddles' heights over their two ends within 0.008 eV of this program's on average (1.0% of their mean size), and 0.04 eV at worst."], "outcome": "The top is a saddle that was converged on DFT's forces, with a negative curvature along its mode. DFT relaxations from its two sides gave the structures before and after it. Those could stop at 0.05 eV/Å, so either may be a shelf and no true minimum.", "top_above_the_reactants_eV": {"covered": {"rev-vdW-DF2": 0.05, "r²SCAN+rVV10": 0.03, "optB88-vdW": 0.07, "RPBE": 0.08, "range": "0.05 eV, of values near zero (0.04 eV without RPBE)"}, "clean": {"rev-vdW-DF2": 0.0, "r²SCAN+rVV10": 0.02, "optB88-vdW": 0.01, "RPBE": 0.02}}, "top_above_the_free_molecule_eV": {"covered": {"rev-vdW-DF2": -1.35, "r²SCAN+rVV10": -1.69, "optB88-vdW": -1.33, "RPBE": 0.32, "range": "2.01 eV, 171% of their mean size (0.36 eV without RPBE)", "signs": "differ, but only by RPBE's"}, "clean": {"rev-vdW-DF2": -1.62, "r²SCAN+rVV10": -1.84, "optB88-vdW": -1.56, "RPBE": -0.54}}, "rise_of_the_top_from_the_clean_face_eV": {"rev-vdW-DF2": 0.27, "r²SCAN+rVV10": 0.15, "optB88-vdW": 0.23, "RPBE": 0.86, "range": "0.71 eV, 188% of their mean size (0.12 eV without RPBE)", "signs": "agree"}, "entrance": "PET-MAD pressed the molecule through the layer onto the slab and lifted it off in several ways, and DFT relaxed only the highest point of the lowest one or two, with the height of its centre held and springs that keep its bonds from stretching far, which can raise it. A point whose layer then moved by over 0.8 Å is passed over, so the easiest way in may be lower. It lay 4.8 Å from the slab, and at -0.26 eV against the free molecule in rev-vdW-DF2. So no clear barrier over the gas was seen, but the potential may hide one further in. The layer moved by up to 0.5 Å in that relaxation, so a point further in may lie higher.", "rates": {"about": "By transition-state theory, at kT/h over the highest in free energy of the top and the two sides, with no tunnelling, diffusion or count of equivalent paths. Where two fragments meet, a constant is per site, and is to be multiplied by both coverages. The adsorbate's atoms vibrate harmonically on a rigid slab, with imaginary modes and those under 50 cm⁻¹ raised to that, which understates the entropy of what is loosely bound. They leave out the layer's own vibrations and the entropy of its arrangements. The products apart have no energy here, so no rise to them is counted.", "°C": [200, 300, 400], "forward": {"rev-vdW-DF2_zero_point_change_to_the_top_eV": -0.04, "rev-vdW-DF2_prefactor_over_the_top_at_300_°C_per_s": "3.8e+12", "log10_rate_constant_per_s": {"rev-vdW-DF2": [12.4, 12.5, 12.5], "r²SCAN+rVV10": [12.7, 12.7, 12.7], "optB88-vdW": [12.2, 12.3, 12.3], "RPBE": [12.1, 12.2, 12.3], "range": [0.6, 0.5, 0.4], "range_without_RPBE": [0.5, 0.4, 0.4]}}, "from_the_gas": {"about": "Of an ideal gas that is trapped at every collision, and then either leaves or takes this step, on 15 sites a nm². It assumes a free way to where the path begins, which may be a ready hole in the layer, so the real chance may be orders of magnitude lower.", "collisions_per_site_and_s_at_10_Pa": [8400.0, 7600.0, 7000.0], "log10_chance_per_collision_if_the_way_in_is_free": {"rev-vdW-DF2": [0.0, 0.0, 0.0], "r²SCAN+rVV10": [0.0, 0.0, 0.0], "optB88-vdW": [0.0, 0.0, 0.0], "RPBE": [-10.0, -9.3, -8.7], "range": [10.0, 9.3, 8.7], "range_without_RPBE": [0.0, 0.0, 0.0]}}}, "in_rev-vdW-DF2": {"apart": {"Al(CH3)2Cl*": "Al to 2 Al and 2 Rh; C to 1 Rh; Cl to 1 Al", "CH3*": "C to 1 Al and 1 Rh"}, "along_the_path": {"before": {"eV_against_the_top_on_the_structures_mesh": -0.05, "parting_Al1–C6_Å": 2.51, "bonded": "Al to 2 Al and 2 Rh; C to 1 Rh; Cl to 1 Al"}, "top": {"eV_against_the_top_on_the_structures_mesh": 0.0, "parting_Al1–C6_Å": 3.21, "bonded": "Al to 2 Al and 2 Rh; C to 1 Al and 1 Rh; Cl to 1 Al"}, "after": {"eV_against_the_top_on_the_structures_mesh": -0.17, "parting_Al1–C6_Å": 4.16, "bonded": "Al to 2 Al and 2 Rh; C to 1 Rh; Cl to 1 Al"}}, "at_the_top": {"bonds_to_the_slab_Å": {"Al1–Rh(s)": [2.44, 2.77], "Al1–Al(s)": [2.92, 2.96], "C6–Rh(s)": [2.28], "C6–Al(s)": [2.55], "Cl10–Al(s)": [2.57]}, "own_bonds_Å": {"Al1–C2": 1.96, "Al1–Cl10": 2.25}, "bader_charge_e": 0.18, "bader_charges_e": {"Al1": 1.98, "C2": -0.72, "C6": -0.37, "Cl10": -0.83}, "work_function_eV": {"the_layer_alone": 5.28, "with_it": 5.09}, "wavenumbers_cm-1": "60i 83 87 112 131 140 149 169 184 249 267 333 377 550 628 639 666 679 1177 1195 1338 1392 1397 1405 2750 2941 2960 3007 3025 3052", "to_the_nearest_spectators_Å": ["H4–F(l) 2.40", "Cl10–P(l) 3.34", "Al1–F(l) 3.42"], "structure_Å": "Al1 0.00 0.00 1.97; C2 -0.89 0.59 3.61; H3 -0.33 1.38 4.14; H4 -1.92 0.95 3.45; H5 -0.94 -0.28 4.28; C6 2.26 2.27 1.82; H7 1.39 2.23 2.50; H8 2.61 3.33 1.91; H9 3.04 1.65 2.26; Cl10 1.79 -1.15 2.69; Al(s) -1.48 1.47 -0.12; Al(s) 2.03 -1.02 0.13; Rh(s) -0.55 -0.92 -0.22; Rh(s) 1.15 1.53 -0.04; Al(s) 3.72 1.44 -0.10; F(l) -2.98 3.07 3.06; P(l) 5.07 -0.86 2.13; F(l) -1.62 -2.78 3.13"}}, "notes": ["In RPBE the reactant lies above the free molecule at this structure, so barriers and rates from that state mean little there."], "run_times": ["a search for a fragment's layers with the learned potential PET-MAD (96 atoms): 1,509 s on 16 vCPUs (AMD EPYC).", "anneals by molecular dynamics, and relaxations with a learned potential, and not DFT (76 atoms): 101 s on one shared H100.", "relaxations with a learned potential, and not DFT (76 atoms): 2 s on one shared H100.", "rev-vdW-DF2 relaxation of a slab in our DFT code, 5 runs (76 atoms): 58 to 74 s each on 16 vCPUs (AMD EPYC, Intel Xeon).", "rev-vdW-DF2 single point on a slab in our DFT code, with a search for lower electronic states, 4 runs (76 to 86 atoms): 16 to 454 s each on 16 vCPUs (AMD EPYC, Intel Xeon).", "a search for a fragment's poses with the learned potential PET-MAD (74 atoms): 613 s on 16 vCPUs (AMD EPYC).", "a search for a step's saddles with the learned potential PET-MAD, 2 runs (74 to 86 atoms): 648 to 1,210 s each on 16 vCPUs (Intel Xeon).", "a search for a fragment's poses among spectators with the learned potential PET-MAD (86 atoms): 701 s on 16 vCPUs (Intel Xeon).", "rev-vdW-DF2 search for a saddle and its ends in our DFT code, with the learned potential PET-MAD choosing the steps (86 atoms): 898 s on 16 vCPUs (Intel Xeon).", "r²SCAN+rVV10 single point on a slab in our DFT code, with a search for lower electronic states, 2 runs (76 to 86 atoms): 144 to 276 s each on 16 vCPUs (AMD EPYC, Intel Xeon).", "optB88-vdW single point on a slab in our DFT code, with a search for lower electronic states, 2 runs (76 to 86 atoms): 33 to 82 s each on 16 vCPUs (AMD EPYC, Intel Xeon).", "RPBE single point on a slab in our DFT code, with a search for lower electronic states, 2 runs (76 to 86 atoms): 22 to 32 s each on 16 vCPUs (AMD EPYC).", "rev-vdW-DF2 force constants of an adsorbate by finite differences in our DFT code, 2 runs (86 atoms): 361 to 1,008 s each on 16 vCPUs (AMD EPYC, Intel Xeon)."]}